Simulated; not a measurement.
{"formula": "Ca2CuAu3Ge4", "space_group": "P-4m2", "property": "electric field gradients and quadrupole couplings", "method": {"name": "r²SCAN", "program": "dft", "known_error": "These runs use's own PAW data, which differ from the ground state's."}, "notes": ["The gradients are for atoms at rest. Vzz is the tensor's principal value of largest size. A coupling is the size of eQVzz/h, for the isotope's tabulated quadrupole moment Q (Stone, IAEA, INDC(NDS)-0833, 2021). A site's number counts its element's sites in the structure's order.", "Spin–orbit coupling is left out, which can move the gradients at and beside Au. In our tests it moved some heavy elements' by next to nothing, and Bi's in Bi₂Se₃ by over half."], "caution": "Some of these results are doubtful; see the notes after them.", "structure": {"cell": {"a": 4.253, "c": 10.93}, "sites": [["Ca", "2g", 0, 0.5, 0.2356], ["Cu", "1a", 0, 0, 0], ["Au", "1b", 0.5, 0.5, 0], ["Au", "2g", 0, 0.5, 0.6441], ["Ge", "1c", 0.5, 0.5, 0.5], ["Ge", "1d", 0, 0, 0.5], ["Ge", "2g", 0, 0.5, 0.8721]], "relaxed_in": "r²SCAN", "starting_structure": "a calculated one from the Alexandria database"}, "values": {"sites": {"Ca": {"Vzz_1e21_V_per_m2": 1.15, "asymmetry": 0.07, "isotope": "43Ca", "quadrupole_coupling_size_MHz": 1.14, "highest_NQR_line_MHz": 0.244}, "Cu": {"Vzz_1e21_V_per_m2": -0.4, "asymmetry": 0.0, "isotope": "63Cu", "quadrupole_coupling_size_MHz": 2.11, "highest_NQR_line_MHz": 1.05}, "Au1": {"Vzz_1e21_V_per_m2": -3.52, "asymmetry": 0.0, "Vzz_axis": "along c", "isotope": "197Au", "quadrupole_coupling_size_MHz": 46.6, "highest_NQR_line_MHz": 23.3}, "Au2": {"Vzz_1e21_V_per_m2": -12.1, "asymmetry": 0.05, "Vzz_axis": "along c (towards a neighbouring Ge)", "isotope": "197Au", "quadrupole_coupling_size_MHz": 160, "highest_NQR_line_MHz": 79.9}, "Ge1": {"Vzz_1e21_V_per_m2": -5.97, "asymmetry": 0.0, "isotope": "73Ge", "quadrupole_coupling_size_MHz": 28.3, "highest_NQR_line_MHz": 4.72}, "Ge2": {"Vzz_1e21_V_per_m2": -6.23, "asymmetry": 0.0, "isotope": "73Ge", "quadrupole_coupling_size_MHz": 29.5, "highest_NQR_line_MHz": 4.92}, "Ge3": {"Vzz_1e21_V_per_m2": -1.83, "asymmetry": 0.07, "isotope": "73Ge", "quadrupole_coupling_size_MHz": 8.68, "highest_NQR_line_MHz": 1.45}}}, "ground_state": {"method": "r²SCAN", "program": "dft", "energy_above_hull_meV_per_atom": 58, "magnetic_order": "none"}, "notes_on_the_results": {"notes": ["At Au1, a coarser mesh of k-points changes the gradient by 10%.", "By Löwdin's projections in the DFT code, Au1's d orbitals hold 9.58 electrons, and dxy + dx²−y² − (dxz + dyz)/2 − dz² is +0.02, with z along the axis of Vzz; Au2's d orbitals hold 9.56 electrons, and dxy + dx²−y² − (dxz + dyz)/2 − dz² is +0.03, with z along the axis of Vzz. These counts move charge from anions to cations, so they compare only between sites with like neighbours, and to about 0.03 electron. A positive imbalance makes Vzz more positive, but uneven p orbitals, which aren't counted, often outweigh it.", "The gradient at Au1 and Au2 is less sure than the known error says. Those of linear gold(I) were 11 to 38% too small, and those of square-planar gold(III) up to 1.9 mm/s off, most of all where the measured one is near zero.", "At Ca, Cu, Ge1, Ge2 and Ge3, a coarser mesh of k-points may change the gradient by up to a quarter, or by 0.04 × 10²¹ V/m² where it is small."]}, "run_times": {"this_property": ["r²SCAN single point with electric field gradients (10 atoms, 1,960 k-points): 2.5 min on 4 vCPUs (Intel Xeon).", "r²SCAN single point with electric field gradients on a coarser k-mesh as a check (10 atoms, 968 k-points): 78 s on 4 vCPUs (Intel Xeon).", "r²SCAN single point (10 atoms, 432 k-points): 48 s on 4 vCPUs (AMD EPYC).", "Together these used 18 vCPU-minutes."]}}